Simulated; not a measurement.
{"material": "amorphous SiO₂/largely crystalline HfO₂ with an oxide layer of Ta", "family": "dipole layers between amorphous silica and largely crystalline hafnia", "design": {"dopant": "Ta", "codopant": null, "share": 50}, "added_cations_1e14_per_cm2": {"Ta": 7.26}, "method": "Learned potentials made this structure. NEP89 quenched the two films, and PET-MAD relaxed them, and then, with every mass set to 25 u, melted the middle of the stack at 5000 K, held it at 3200 K for 4.5 ps, cooled it to 1400 K in 9 ps and then to 100 K, and relaxed it. r²SCAN at 500 eV (PAW, Γ point, dipole correction) then relaxed it for up to 12 steps, towards 0.12 eV/Å. Atoms tagged 0 stayed where the potentials put them, and those tagged 2 moved as one body. The undoped stacks' and crystalline oxides' values were calculated beforehand in the DFT code, with the same PAW files. A threshold shift is the vacuum step of a blank, which is the same stack with a layer of HfO₂, less this stack's.", "check_against_measurements": "This method missed its check: for six elements, differences between mean shifts were 0.32 V off, where 0.25 was allowed and predicting no change gives 0.44. That supports a large change's direction, and not its size. The other quantities are unchecked.", "limits": "There is no silicon channel, gate metal or fixed charge, and the layer was put at the interface by hand. The potentials have no explicit long-range electrostatics. PET-MAD's energies favour large dipoles more than r²SCAN's do, so it probably exaggerates differences between layers. The slab's free faces can set its gap. The melt's height is fixed by an assumed volume for each oxide, which the added thickness mostly repeats.", "note": "This is one small glass. Its step scatters from glass to glass by 0.6 to 1.2 V, depending on the layer, so only the mean of many is a prediction. A state's shares are as the DFT code divides it among the atoms, and another division would give other shares.", "zero_of_the_shifts": "The blank only adds HfO₂ to HfO₂, which should shift nothing, yet its vacuum step lies 0.26 ± 0.05 V from that of the stack with no layer, for an unknown cause. So the zero of these shifts is unsure by about that much, and those from the blank were mostly more negative than the measured ones. This layer's mean shift is negative from the blank and positive from the stack with no layer, so the calculation doesn't show which way it moves a threshold.", "threshold_shift_of_all_cells_V": {"mean": -0.119, "standard_error": 0.067, "cells": 127, "mean_from_the_stack_with_no_layer": 0.142}, "r2SCAN": {"vacuum_step_hafnia_less_silica_eV": -0.43, "slab_gap_eV": 3.297, "highest_filled_state_shares": {"O": 0.95, "Si": 0.0, "Hf": 0.05, "Ta": 0.0}, "lowest_empty_state_shares": {"O": 0.36, "Si": 0.03, "Hf": 0.01, "Ta": 0.59}, "threshold_shift_V": -1.031, "largest_force_left_eV_per_angstrom": 0.094, "dopants": {"Ta": {"effective_coordination_number": 4.95, "oxygen_bond_angstrom": 1.927, "share_of_its_oxygens_on_Si": 0.28, "share_of_its_oxygens_on_Hf": 0.45}}, "Si_O_Si_bridges": 42, "oxygens_on_one_Si": 12, "O_O_bonds": 0}, "structure_from_the_learned_potentials": {"cell_angstrom": [10.5, 10.5, 30.0], "elements": "O Si O O O O O O O O O O O Si Si Si O O Si Si O O O O Si Si O Si Si O Si O Si O O O O Si O Si Si O O O Si O O O O O Si O O O O O O O Si O Si O Si O O Si Si Si Si O O O Hf O O Hf Hf O O O O O O O O O O O O Hf O O O Hf O Hf O O O O O O Hf O Hf O O Hf Hf Hf O O Hf O O O Hf Hf O O O O Hf O Hf Hf O Hf O Hf O Hf O O Hf Hf O O O Hf O O O Hf O O O O O O O Ta O Ta Ta Ta Ta O O O O O O Ta O Ta O O Ta O O O", "tags": "0110011100010000110011011111000110010011100000101001011000011110001100111112112222211121222111121121222111221121222211221121212211222112221112121111111111111111111111111111", "positions_angstrom": [[9.02, 7.674, 6.18], [9.76, 7.251, 11.529], [2.976, 7.264, 10.895], [6.569, 7.898, 8.79], [5.704, 0.952, 7.832], [3.066, 8.395, 13.353], [9.46, 7.994, 12.994], [2.415, 1.579, 10.101], [7.184, 9.766, 6.242], [5.627, 4.313, 5.614], [6.888, 3.154, 7.499], [1.375, 3.715, 11.44], [9.786, 10.264, 6.14], [10.114, 6.482, 6.518], [3.222, 9.884, 6.46], [6.782, 3.162, 5.871], [2.282, 9.285, 18.76], [7.572, 1.352, 13.448], [4.653, 4.762, 6.88], [9.652, 3.538, 6.155], [5.753, 6.059, 10.508], [0.485, 7.564, 10.556], [3.261, 10.345, 8.012], [5.918, 2.696, 9.86], [5.935, 5.671, 12.067], [1.909, 7.861, 9.854], [1.944, 9.483, 9.886], [0.347, 7.344, 20.137], [9.175, 4.836, 8.777], [6.327, 1.685, 5.38], [5.993, 0.391, 6.308], [7.086, 9.939, 10.334], [3.896, 7.768, 12.09], [0.166, 2.249, 6.013], [3.303, 5.57, 6.456], [9.588, 3.164, 12.556], [5.41, 5.811, 7.846], [2.508, 6.942, 6.872], [4.802, 8.982, 11.437], [5.452, 2.716, 11.396], [7.788, 8.722, 9.496], [2.224, 7.022, 8.465], [3.272, 8.268, 6.38], [9.987, 6.098, 8.11], [8.67, 9.215, 6.671], [1.891, 0.118, 5.839], [8.499, 7.731, 10.591], [4.352, 3.371, 7.716], [5.564, 1.089, 11.824], [10.084, 5.055, 5.708], [0.534, 0.724, 6.543], [9.736, 4.17, 10.102], [1.067, 7.062, 6.161], [2.447, 1.702, 12.842], [6.157, 4.026, 12.124], [8.748, 9.251, 8.292], [8.274, 3.358, 5.299], [9.363, 3.619, 7.738], [5.638, 2.512, 8.305], [3.916, 3.199, 11.465], [6.047, 10.011, 11.568], [4.607, 6.409, 12.671], [10.326, 4.204, 11.582], [4.597, 10.316, 5.74], [0.81, 0.624, 8.172], [6.348, 6.304, 9.046], [2.456, 2.521, 11.426], [3.681, 8.635, 14.84], [2.168, 0.381, 9.062], [7.698, 5.417, 9.041], [6.767, 9.424, 12.942], [10.018, 5.731, 12.057], [0.317, 2.588, 19.285], [6.776, 1.078, 16.228], [7.283, 9.171, 21.036], [2.033, 0.842, 24.268], [2.015, 10.387, 20.535], [0.276, 6.08, 21.186], [3.782, 7.241, 24.7], [3.782, 10.048, 24.641], [7.281, 10.05, 24.648], [7.284, 1.991, 24.699], [3.782, 4.798, 24.646], [7.428, 3.335, 17.195], [7.282, 3.77, 21.081], [4.547, 2.278, 17.36], [9.022, 4.845, 22.692], [0.16, 0.788, 20.407], [9.031, 7.566, 22.885], [9.032, 0.844, 24.271], [5.531, 10.093, 22.687], [6.979, 1.044, 20.049], [9.383, 7.233, 19.53], [5.534, 10.093, 20.539], [0.528, 8.79, 20.894], [2.033, 6.093, 24.273], [5.517, 3.588, 19.246], [2.409, 1.159, 15.83], [9.021, 10.094, 22.687], [9.006, 1.504, 18.564], [7.28, 4.801, 24.654], [5.531, 4.845, 22.692], [5.534, 0.843, 24.272], [3.978, 3.908, 15.268], [3.649, 7.77, 19.307], [3.645, 8.959, 21.052], [3.782, 1.989, 24.698], [0.283, 3.429, 23.173], [8.672, 0.289, 16.887], [2.088, 5.047, 20.642], [2.03, 4.84, 22.69], [7.054, 6.409, 21.191], [3.784, 8.679, 23.17], [2.033, 2.314, 22.881], [5.532, 7.566, 22.887], [2.03, 10.089, 22.685], [5.656, 5.136, 20.64], [8.718, 5.591, 20.609], [0.28, 10.048, 24.638], [0.283, 7.241, 24.698], [8.404, 9.55, 18.393], [4.098, 6.36, 17.934], [0.283, 8.678, 23.169], [0.45, 3.055, 17.258], [7.282, 3.434, 23.176], [8.703, 10.323, 20.142], [7.284, 7.242, 24.701], [3.783, 3.43, 23.172], [0.712, 3.475, 21.045], [7.488, 2.919, 19.225], [0.284, 1.99, 24.698], [9.031, 6.095, 24.276], [5.535, 2.316, 22.887], [9.396, 1.606, 15.402], [7.868, 5.355, 16.983], [5.533, 6.094, 24.276], [9.032, 2.318, 22.884], [0.281, 4.799, 24.644], [5.766, 4.996, 16.447], [3.757, 2.608, 19.24], [3.751, 3.716, 21.061], [2.032, 7.563, 22.883], [4.866, 9.696, 14.752], [7.282, 8.683, 23.173], [9.837, 5.629, 17.266], [1.441, 3.511, 14.678], [2.654, 9.023, 16.02], [7.105, 6.511, 12.85], [9.264, 3.894, 19.453], [5.178, 8.985, 18.968], [3.93, 6.235, 20.601], [0.438, 4.528, 16.223], [2.176, 3.847, 18.994], [2.88, 2.404, 14.573], [5.741, 3.004, 16.08], [8.683, 2.802, 14.202], [7.847, 7.91, 13.99], [2.007, 1.238, 18.635], [2.063, 5.602, 16.191], [3.856, 0.948, 20.408], [7.306, 5.426, 18.868], [7.854, 6.858, 15.477], [4.382, 7.22, 15.242], [6.385, 0.354, 14.495], [9.395, 4.415, 15.087], [3.953, 5.726, 16.238], [4.971, 1.801, 14.577], [1.702, 6.836, 19.378], [1.883, 10.375, 17.18], [7.014, 3.537, 14.665], [0.136, 10.145, 16.881], [7.821, 9.527, 15.185]]}, "structure_after_r2SCAN": {"cell_angstrom": [10.5, 10.5, 30.0], "elements": "O Si O O O O O O O O O O O Si Si Si O O Si Si O O O O Si Si O Si Si O Si O Si O O O O Si O Si Si O O O Si O O O O O Si O O O O O O O Si O Si O Si O O Si Si Si Si O O O Hf O O Hf Hf O O O O O O O O O O O O Hf O O O Hf O Hf O O O O O O Hf O Hf O O Hf Hf Hf O O Hf O O O Hf Hf O O O O Hf O Hf Hf O Hf O Hf O Hf O O Hf Hf O O O Hf O O O Hf O O O O O O O Ta O Ta Ta Ta Ta O O O O O O Ta O Ta O O Ta O O O", "tags": "0110011100010000110011011111000110010011100000101001011000011110001100111112112222211121222111121121222111221121222211221121212211222112221112121111111111111111111111111111", "positions_angstrom": [[9.02, 7.674, 6.18], [9.779, 7.26, 11.52], [3.004, 7.311, 10.911], [6.569, 7.898, 8.79], [5.704, 0.952, 7.832], [3.098, 8.456, 13.384], [9.512, 8.029, 12.968], [2.432, 1.571, 10.112], [7.184, 9.766, 6.242], [5.627, 4.313, 5.614], [6.888, 3.154, 7.499], [1.448, 3.765, 11.394], [9.786, 10.264, 6.14], [10.114, 6.482, 6.518], [3.222, 9.884, 6.46], [6.782, 3.162, 5.871], [2.522, 9.562, 18.786], [7.66, 1.497, 13.438], [4.653, 4.762, 6.88], [9.652, 3.538, 6.155], [5.759, 6.082, 10.516], [0.502, 7.565, 10.542], [3.261, 10.345, 8.012], [5.978, 2.714, 9.843], [5.95, 5.719, 12.082], [1.926, 7.866, 9.859], [1.947, 9.487, 9.88], [0.581, 7.61, 20.17], [9.175, 4.836, 8.777], [6.327, 1.685, 5.38], [5.993, 0.391, 6.308], [7.096, 9.948, 10.333], [3.912, 7.799, 12.127], [0.166, 2.249, 6.013], [3.303, 5.57, 6.456], [9.675, 3.13, 12.472], [5.41, 5.811, 7.846], [2.508, 6.942, 6.872], [4.863, 8.986, 11.492], [5.51, 2.757, 11.38], [7.786, 8.726, 9.501], [2.224, 7.022, 8.465], [3.272, 8.268, 6.38], [9.987, 6.098, 8.11], [8.67, 9.215, 6.671], [1.891, 0.118, 5.839], [8.516, 7.733, 10.577], [4.352, 3.371, 7.716], [5.614, 1.133, 11.817], [10.084, 5.055, 5.708], [0.534, 0.724, 6.543], [9.779, 4.18, 10.077], [1.067, 7.062, 6.161], [2.581, 1.802, 12.853], [6.187, 4.071, 12.134], [8.748, 9.251, 8.292], [8.274, 3.358, 5.299], [9.363, 3.619, 7.738], [5.638, 2.512, 8.305], [3.977, 3.249, 11.366], [6.083, 10.049, 11.593], [4.593, 6.408, 12.688], [10.391, 4.219, 11.547], [4.597, 10.316, 5.74], [0.81, 0.624, 8.172], [6.348, 6.304, 9.046], [2.521, 2.56, 11.412], [3.799, 8.862, 14.804], [2.168, 0.381, 9.062], [7.698, 5.417, 9.041], [6.863, 9.525, 12.949], [10.044, 5.737, 12.029], [0.549, 2.896, 19.268], [6.962, 1.269, 16.245], [7.532, 9.451, 21.068], [2.286, 1.134, 24.296], [2.254, 10.666, 20.558], [0.528, 6.389, 21.266], [4.035, 7.533, 24.728], [4.034, 10.34, 24.668], [7.533, 10.342, 24.676], [7.536, 2.283, 24.727], [4.035, 5.09, 24.674], [7.624, 3.597, 17.228], [7.566, 4.046, 21.105], [4.813, 2.508, 17.424], [9.275, 5.137, 22.72], [0.404, 1.091, 20.411], [9.284, 7.858, 22.912], [9.284, 1.136, 24.298], [5.783, 10.385, 22.715], [7.218, 1.306, 20.088], [9.647, 7.419, 19.514], [5.776, 10.36, 20.57], [0.735, 9.075, 20.902], [2.285, 6.385, 24.301], [5.753, 3.826, 19.318], [2.626, 1.414, 15.859], [9.274, 10.386, 22.714], [9.219, 1.766, 18.558], [7.533, 5.092, 24.682], [5.784, 5.136, 22.719], [5.786, 1.135, 24.3], [4.187, 4.125, 15.298], [3.895, 8.054, 19.31], [3.886, 9.233, 21.069], [4.035, 2.281, 24.726], [0.536, 3.721, 23.2], [8.863, 0.522, 16.965], [2.334, 5.333, 20.671], [2.282, 5.132, 22.718], [7.336, 6.682, 21.244], [4.037, 8.97, 23.197], [2.286, 2.606, 22.909], [5.785, 7.858, 22.915], [2.282, 10.381, 22.713], [5.927, 5.426, 20.672], [8.985, 5.832, 20.676], [0.533, 10.34, 24.666], [0.536, 7.533, 24.726], [8.662, 9.787, 18.469], [4.24, 6.675, 17.864], [0.536, 8.97, 23.196], [0.666, 3.353, 17.222], [7.535, 3.726, 23.203], [8.957, 10.596, 20.207], [7.536, 7.534, 24.729], [4.036, 3.722, 23.2], [0.923, 3.78, 21.042], [7.698, 3.168, 19.261], [0.537, 2.281, 24.725], [9.284, 6.387, 24.304], [5.787, 2.608, 22.914], [9.559, 1.746, 15.391], [7.99, 5.612, 17.1], [5.786, 6.386, 24.304], [9.285, 2.61, 22.912], [0.534, 5.091, 24.671], [5.941, 5.239, 16.465], [3.98, 2.886, 19.274], [3.97, 3.998, 21.085], [2.285, 7.855, 22.911], [4.864, 10.022, 14.564], [7.534, 8.975, 23.2], [9.976, 5.865, 17.09], [1.723, 3.735, 14.63], [2.82, 9.246, 16.029], [7.098, 6.604, 12.852], [9.476, 4.188, 19.396], [5.435, 9.254, 18.988], [4.207, 6.512, 20.572], [0.651, 4.774, 16.113], [2.405, 4.132, 19.011], [3.118, 2.585, 14.543], [5.925, 3.242, 16.087], [8.853, 2.942, 14.198], [7.899, 8.004, 13.97], [2.228, 1.517, 18.636], [2.263, 5.886, 16.089], [4.089, 1.219, 20.419], [7.443, 5.705, 18.952], [7.952, 6.982, 15.462], [4.652, 7.522, 15.21], [6.548, 0.497, 14.525], [9.739, 4.535, 14.853], [4.149, 6.007, 16.183], [5.175, 2.051, 14.602], [1.952, 7.114, 19.436], [2.089, 10.628, 17.199], [7.236, 3.746, 14.688], [0.339, 10.41, 16.928], [7.892, 9.639, 15.184]]}, "run_times": ["melt and quench of 2 cells with the learned potential PET-MAD, 64 runs (172 atoms): 2,169 to 5,211 s each on 4 vCPUs (AMD EPYC, Intel Xeon).", "r²SCAN relaxation, 128 runs (172 atoms): 123 to 933 s each on 16 vCPUs (AMD EPYC, Intel Xeon).", "HSE06 single point, 4 runs (172 atoms): 501 to 856 s each on 16 vCPUs (AMD EPYC, Intel Xeon)."]}